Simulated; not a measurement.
{"material": "amorphous Ge₀.₉Ti₀.₁O₂ on monolayer WS₂", "family": "amorphous insulators on monolayer channels", "design": {"channel": "WS2", "host": "Ge", "guest": "Ti", "share": 0.1, "nitrogen": 0}, "what": "one periodic stack of amorphous Ge₀.₉Ti₀.₁O₂ and monolayer WS₂, with two interfaces", "formula": "Ti4W12Ge37H8O86S24", "method": "A stack is periodic, with one perfect trigonal prismatic sheet of 12 formula units between the two faces of a film of the insulator. The film was melted and quenched alone by the learned potential PET-MAD, with every mass set to 25 u, and four hydrogens on each face, which extra anions balance (two H₂O in an oxide). Restraints kept it within 21 Å, the anions apart, and each hydrogen on an anion near its face. That potential, with D3's dispersion, laid the sheet on the film and set the stack's height. Then r²SCAN+rVV10 relaxed its atoms for up to about eight steps at Γ, and r²SCAN at one other k-point lined up the sheet and the film's middle by the potentials at their atoms. The insulator's edges are medians over 6 cells of the glass alone, which PET-MAD quenched and r²SCAN relaxed. They are from PBE0 with 1/ε∞ of exact exchange, in one snapshot of PET-MAD's zero-point and 300 K vibrations. The sheet is cut from the 2H crystal, as r²SCAN+rVV10 relaxes that. Its edges are the free sheet's in HSE06, each moved as spin–orbit coupling moves r²SCAN's. The code is our DFT code, but for the crystal, the spin–orbit shifts and the glass's ε∞, which are VASP's.", "check_against_measurements": {"summary": "This method failed its check, against 20 barriers for holes by photoemission on MoS₂ and WS₂ of one or more layers. A change of insulator was 1.31 eV off (root mean square), where 0.5 was allowed and predicting no change gives 1.28. The values were 1.0 eV off, and the worst, one each of TiO₂ and ZnO, 2.5 eV. Three changes of channel on silica were 0.95 eV off, against 0.57. Six conduction edges by internal photoemission were from 0.4 eV too low to 1.4 eV too high. These figures are from before hydrogen was tethered to the anions in the melt. The channel's gap, which the barrier for electrons subtracts, is unchecked, as are the density, the permittivity and the bonds.", "properties": {}}, "caveats": ["The barriers rest on the dipoles of the film's faces, which the potential and the assumed amount of hydrogen set, and the standard errors leave that out. The potential feels no long-range field, and nothing keeps a film unpolarised. So a stack's barriers are for the film's middle, between faces whose own can differ by 2 eV. An insulator that is grown on a sheet may meet it quite differently, and its screening of the sheet's gap isn't included.", "A stack has a gap if r²SCAN gives it over 0.3 eV at its one k-point. The others are averaged in, and the mean is unsound if they are the majority.", "By our own rule, a cell is partly crystallised if its cations' strongest Bragg peak is over half a perfect crystal's. Glassy ones have 0.15 to 0.4 of it, and some lie between.", "The hybrid's gaps of these glasses can miss those of real films by about 2 eV either way. Silica's is 9.9 eV against a measured 8.9 (Afanas'ev and Stesmans, 2000).", "The quick quench leaves defects in some films, such as molecules of water, or silicon with under four anions."], "this_stack": {"electron_barrier_ev": 0.095, "hole_barrier_ev": 4.564, "r2scan_gap_at_one_k_point_ev": 1.338}, "mean_of_all_stacks": {"electron_barrier_ev": 0.272, "hole_barrier_ev": 4.384, "percent_with_a_gap": 100.0}, "partly_crystallised": false, "strongest_bragg_peak_of_the_cations": 0.201, "closest_pair_across_without_hydrogen": {"atoms": "S–O", "angstrom": 2.85}, "hydrogens_on_no_anion": 0, "oxygens_with_two_or_more_hydrogens": 0, "quench_ps": 15.3, "structure_from_learned_potential": {"lattice_angstrom": [[10.97, 0.0, 0.0], [-5.485, 9.5, 0.0], [0.0, 0.0, 27.126]], "sites_fractional": [["W", 0.15, 0.6712, 0.0552], ["S", 0.8182, 0.3385, 0.9965], ["S", 0.8159, 0.3359, 0.112], ["W", 0.3166, 0.0041, 0.0543], ["S", 0.9835, 0.6709, 0.9974], ["S", 0.9829, 0.6705, 0.1128], ["W", 0.1506, 0.1713, 0.0542], ["S", 0.8162, 0.8345, 0.9985], ["S", 0.8172, 0.8386, 0.1126], ["W", 0.3168, 0.5047, 0.0546], ["S", 0.9845, 0.1727, 0.9972], ["S", 0.9847, 0.1718, 0.1116], ["W", 0.482, 0.8365, 0.054], ["S", 0.1502, 0.5058, 0.9977], ["S", 0.1504, 0.5041, 0.1127], ["W", 0.4835, 0.3374, 0.0543], ["S", 0.1485, 0.0033, 0.997], ["S", 0.1505, 0.0053, 0.1122], ["W", 0.6498, 0.6699, 0.0554], ["S", 0.3166, 0.3385, 0.9967], ["S", 0.3168, 0.3377, 0.1119], ["W", 0.818, 0.0045, 0.0544], ["S", 0.4839, 0.6699, 0.9971], ["S", 0.4832, 0.6716, 0.1123], ["W", 0.65, 0.1721, 0.0535], ["S", 0.3155, 0.8367, 0.9967], ["S", 0.3176, 0.8388, 0.1123], ["W", 0.8168, 0.5035, 0.0548], ["S", 0.4829, 0.171, 0.9962], ["S", 0.484, 0.1711, 0.1116], ["W", 0.9837, 0.8369, 0.0552], ["S", 0.6508, 0.5049, 0.9971], ["S", 0.6498, 0.5033, 0.1125], ["W", 0.9839, 0.3384, 0.0546], ["S", 0.6511, 0.004, 0.9965], ["S", 0.6487, 0.0049, 0.1102], ["O", 0.9674, 0.1241, 0.7431], ["Ge", 0.0601, 0.1705, 0.3006], ["O", 0.8389, 0.1081, 0.8295], ["O", 0.4562, 0.9095, 0.532], ["O", 0.4457, 0.8768, 0.7859], ["O", 0.3567, 0.0045, 0.7053], ["O", 0.5292, 0.2489, 0.7629], ["O", 0.2129, 0.9868, 0.3567], ["Ge", 0.9635, 0.5193, 0.267], ["Ge", 0.871, 0.7592, 0.5593], ["O", 0.694, 0.8739, 0.7657], ["Ge", 0.9429, 0.0411, 0.8542], ["Ge", 0.7984, 0.0583, 0.7674], ["O", 0.7353, 0.5368, 0.404], ["O", 0.117, 0.186, 0.6547], ["Ti", 0.5524, 0.4117, 0.4146], ["O", 0.832, 0.8164, 0.4394], ["O", 0.0326, 0.7473, 0.4138], ["O", 0.9369, 0.4126, 0.5153], ["O", 0.0353, 0.927, 0.6937], ["Ge", 0.8656, 0.7159, 0.3976], ["O", 0.8687, 0.9815, 0.9125], ["O", 0.9667, 0.0074, 0.2731], ["O", 0.5697, 0.7842, 0.59], ["Ge", 0.7908, 0.6747, 0.2817], ["Ge", 0.7956, 0.9451, 0.252], ["O", 0.3757, 0.499, 0.263], ["Ge", 0.0975, 0.3334, 0.6533], ["O", 0.246, 0.1738, 0.7456], ["O", 0.2187, 0.4486, 0.695], ["O", 0.978, 0.1829, 0.3536], ["O", 0.9483, 0.5174, 0.6135], ["O", 0.932, 0.9079, 0.8174], ["O", 0.0839, 0.5108, 0.4273], ["O", 0.1194, 0.1669, 0.866], ["O", 0.725, 0.2525, 0.5839], ["O", 0.144, 0.5776, 0.2495], ["Ge", 0.6916, 0.2789, 0.7411], ["O", 0.0727, 0.2979, 0.2576], ["Ge", 0.3, 0.0944, 0.306], ["O", 0.4046, 0.507, 0.5552], ["Ge", 0.1498, 0.0498, 0.5275], ["Ge", 0.0228, 0.3736, 0.4698], ["O", 0.1855, 0.6597, 0.5418], ["O", 0.4151, 0.6034, 0.7725], ["Ge", 0.8061, 0.4454, 0.8407], ["Ge", 0.0913, 0.0995, 0.711], ["Ge", 0.4847, 0.5348, 0.3159], ["O", 0.3269, 0.9226, 0.4416], ["Ge", 0.8296, 0.1449, 0.3881], ["O", 0.742, 0.9715, 0.507], ["O", 0.9528, 0.4631, 0.8727], ["O", 0.9464, 0.6729, 0.5295], ["O", 0.7363, 0.2256, 0.365], ["O", 0.234, 0.21, 0.3066], ["Ge", 0.2059, 0.4677, 0.2734], ["O", 0.7912, 0.595, 0.8355], ["O", 0.5397, 0.7464, 0.4736], ["O", 0.7103, 0.3454, 0.6807], ["Ge", 0.2399, 0.5348, 0.7508], ["O", 0.4349, 0.1445, 0.6119], ["O", 0.8574, 0.7271, 0.6219], ["O", 0.8109, 0.0502, 0.2019], ["Ge", 0.2327, 0.3662, 0.5494], ["O", 0.7415, 0.7684, 0.2415], ["O", 0.2059, 0.4758, 0.3383], ["Ti", 0.2461, 0.7996, 0.7949], ["O", 0.8222, 0.3966, 0.78], ["O", 0.4445, 0.4334, 0.3699], ["O", 0.6591, 0.3194, 0.8736], ["Ge", 0.7116, 0.8725, 0.4516], ["O", 0.7816, 0.9141, 0.6627], ["Ti", 0.8886, 0.7372, 0.7901], ["O", 0.6884, 0.9697, 0.2939], ["O", 0.4054, 0.824, 0.264], ["O", 0.4845, 0.2005, 0.3149], ["O", 0.1235, 0.4246, 0.7965], ["O", 0.5176, 0.1846, 0.5082], ["O", 0.7984, 0.698, 0.7275], ["O", 0.2385, 0.733, 0.3604], ["O", 0.0484, 0.7467, 0.7858], ["Ge", 0.1165, 0.5524, 0.3662], ["O", 0.7127, 0.9651, 0.3981], ["Ge", 0.1221, 0.5055, 0.8529], ["O", 0.7005, 0.1238, 0.7397], ["O", 0.6299, 0.5239, 0.294], ["O", 0.4881, 0.7603, 0.6907], ["Ge", 0.5538, 0.1483, 0.3632], ["O", 0.5869, 0.0169, 0.6432], ["Ge", 0.3744, 0.0838, 0.4699], ["O", 0.1637, 0.3567, 0.4905], ["Ge", 0.8592, 0.8098, 0.6776], ["O", 0.8502, 0.3632, 0.2371], ["O", 0.4779, 0.9684, 0.359], ["O", 0.2475, 0.9595, 0.5324], ["Ge", 0.2893, 0.8351, 0.558], ["O", 0.8954, 0.2137, 0.4457], ["O", 0.4934, 0.2075, 0.4155], ["O", 0.9102, 0.6393, 0.2511], ["O", 0.221, 0.6889, 0.8491], ["Ge", 0.5101, 0.783, 0.7558], ["O", 0.2673, 0.0038, 0.2506], ["O", 0.7027, 0.6885, 0.5323], ["Ge", 0.3592, 0.1052, 0.7561], ["O", 0.9634, 0.5083, 0.332], ["Ge", 0.2066, 0.8533, 0.3928], ["O", 0.9217, 0.2829, 0.6638], ["O", 0.1888, 0.4386, 0.8974], ["O", 0.2894, 0.9899, 0.8045], ["O", 0.1334, 0.3966, 0.5923], ["O", 0.5197, 0.6997, 0.3372], ["O", 0.863, 0.7674, 0.3367], ["Ge", 0.5587, 0.5167, 0.534], ["O", 0.2163, 0.6782, 0.7425], ["Ge", 0.8245, 0.3486, 0.6353], ["O", 0.2264, 0.1093, 0.4677], ["Ge", 0.6091, 0.8693, 0.6476], ["O", 0.5142, 0.4446, 0.4742], ["O", 0.228, 0.206, 0.5608], ["Ge", 0.5661, 0.2428, 0.5692], ["O", 0.6083, 0.4194, 0.5707], ["Ge", 0.5736, 0.8456, 0.5306], ["Ge", 0.4217, 0.0055, 0.6482], ["Ti", 0.5139, 0.8554, 0.3183], ["O", 0.2909, 0.8473, 0.6215], ["Ge", 0.0027, 0.5605, 0.5527], ["O", 0.9746, 0.9396, 0.5426], ["H", 0.89, 0.3017, 0.2357], ["H", 0.3246, 0.9592, 0.2485], ["H", 0.7208, 0.0289, 0.1883], ["H", 0.3085, 0.7498, 0.259], ["H", 0.1742, 0.3479, 0.8858], ["H", 0.7683, 0.9421, 0.9105], ["H", 0.1777, 0.164, 0.8397], ["H", 0.6546, 0.2296, 0.8727]]}, "structure_after_r2scan": {"lattice_angstrom": [[10.97, 0.0, 0.0], [-5.485, 9.5, 0.0], [0.0, 0.0, 27.126]], "sites_fractional": [["W", 0.1176, 0.6774, 0.0575], ["S", 0.7845, 0.3447, 0.9989], ["S", 0.7845, 0.3436, 0.1147], ["W", 0.2845, 0.0106, 0.0572], ["S", 0.9512, 0.6773, 0.9993], ["S", 0.9509, 0.6772, 0.1153], ["W", 0.1184, 0.1775, 0.0565], ["S", 0.7822, 0.8411, 0.0004], ["S", 0.7848, 0.8442, 0.1151], ["W", 0.2841, 0.5105, 0.0571], ["S", 0.9516, 0.1783, 0.9988], ["S", 0.9532, 0.1791, 0.114], ["W", 0.4502, 0.8428, 0.0571], ["S", 0.1181, 0.5121, 0.9994], ["S", 0.1172, 0.5102, 0.1152], ["W", 0.4512, 0.3438, 0.0573], ["S", 0.1179, 0.0098, 0.9991], ["S", 0.118, 0.0112, 0.1149], ["W", 0.6166, 0.6761, 0.0579], ["S", 0.2854, 0.3447, 0.9991], ["S", 0.284, 0.3435, 0.1149], ["W", 0.7854, 0.0111, 0.057], ["S", 0.4509, 0.6764, 0.9994], ["S", 0.4499, 0.6767, 0.1154], ["W", 0.6177, 0.1779, 0.0567], ["S", 0.284, 0.8435, 0.9993], ["S", 0.2846, 0.8442, 0.1152], ["W", 0.7844, 0.5107, 0.0572], ["S", 0.4507, 0.1774, 0.9991], ["S", 0.4514, 0.1771, 0.115], ["W", 0.9513, 0.8438, 0.0573], ["S", 0.6176, 0.5108, 0.9996], ["S", 0.6177, 0.5097, 0.1155], ["W", 0.9515, 0.3447, 0.0567], ["S", 0.6177, 0.0101, 0.9991], ["S", 0.617, 0.0105, 0.114], ["O", 0.9719, 0.1295, 0.7397], ["Ge", 0.0679, 0.1697, 0.2977], ["O", 0.8501, 0.1011, 0.8304], ["O", 0.4609, 0.9054, 0.5308], ["O", 0.4549, 0.8744, 0.7841], ["O", 0.3586, 0.0033, 0.7049], ["O", 0.535, 0.2509, 0.7601], ["O", 0.2204, 0.9868, 0.3591], ["Ge", 0.9749, 0.5206, 0.2664], ["Ge", 0.8792, 0.7558, 0.5582], ["O", 0.7034, 0.8726, 0.7626], ["Ge", 0.9674, 0.0443, 0.8512], ["Ge", 0.8064, 0.0569, 0.7683], ["O", 0.744, 0.5369, 0.4039], ["O", 0.1284, 0.1815, 0.6551], ["Ti", 0.5627, 0.4076, 0.4148], ["O", 0.8404, 0.8164, 0.439], ["O", 0.0402, 0.7454, 0.4146], ["O", 0.9434, 0.4079, 0.5141], ["O", 0.0391, 0.9233, 0.6953], ["Ge", 0.8747, 0.7158, 0.3973], ["O", 0.9116, 0.9799, 0.9105], ["O", 0.9745, 0.0097, 0.2684], ["O", 0.5741, 0.7817, 0.5892], ["Ge", 0.8015, 0.6752, 0.2819], ["Ge", 0.7989, 0.9424, 0.2511], ["O", 0.389, 0.4989, 0.2648], ["Ge", 0.1027, 0.3252, 0.6532], ["O", 0.2486, 0.1692, 0.7482], ["O", 0.2217, 0.4442, 0.6943], ["O", 0.9848, 0.1793, 0.3512], ["O", 0.9535, 0.5106, 0.6129], ["O", 0.9527, 0.918, 0.8092], ["O", 0.0913, 0.5064, 0.4271], ["O", 0.1421, 0.18, 0.8576], ["O", 0.7315, 0.2484, 0.582], ["O", 0.1557, 0.5801, 0.2501], ["Ge", 0.6986, 0.2783, 0.7408], ["O", 0.0861, 0.3023, 0.2567], ["Ge", 0.3038, 0.0881, 0.3069], ["O", 0.4101, 0.5048, 0.5536], ["Ge", 0.1579, 0.0458, 0.527], ["Ge", 0.0289, 0.3678, 0.4689], ["O", 0.1912, 0.656, 0.5423], ["O", 0.4236, 0.5991, 0.7704], ["Ge", 0.8148, 0.4512, 0.8382], ["Ge", 0.096, 0.0961, 0.7124], ["Ge", 0.4974, 0.5328, 0.3174], ["O", 0.3341, 0.9184, 0.4424], ["Ge", 0.8368, 0.1403, 0.3857], ["O", 0.7471, 0.9695, 0.506], ["O", 0.9579, 0.4624, 0.8704], ["O", 0.9499, 0.6653, 0.5284], ["O", 0.7428, 0.2211, 0.3635], ["O", 0.2393, 0.2047, 0.3067], ["Ge", 0.2196, 0.4716, 0.2733], ["O", 0.8044, 0.6037, 0.8329], ["O", 0.5469, 0.7429, 0.4731], ["O", 0.7149, 0.337, 0.6791], ["Ge", 0.2469, 0.5316, 0.7502], ["O", 0.4405, 0.1397, 0.6113], ["O", 0.8725, 0.7275, 0.6208], ["O", 0.7983, 0.0462, 0.2036], ["Ge", 0.2388, 0.3617, 0.5491], ["O", 0.7448, 0.7649, 0.243], ["O", 0.2156, 0.4749, 0.3384], ["Ti", 0.2548, 0.7974, 0.7932], ["O", 0.8307, 0.4061, 0.7766], ["O", 0.4525, 0.4246, 0.37], ["O", 0.6635, 0.3223, 0.8678], ["Ge", 0.7181, 0.8696, 0.4511], ["O", 0.7911, 0.9121, 0.6585], ["Ti", 0.9013, 0.7404, 0.7863], ["O", 0.7046, 0.9682, 0.2986], ["O", 0.428, 0.8066, 0.2669], ["O", 0.489, 0.1935, 0.3138], ["O", 0.1309, 0.4221, 0.796], ["O", 0.5255, 0.1815, 0.5076], ["O", 0.8011, 0.6915, 0.7249], ["O", 0.2455, 0.7299, 0.3612], ["O", 0.059, 0.7445, 0.7816], ["Ge", 0.1242, 0.5492, 0.366], ["O", 0.7171, 0.9611, 0.3976], ["Ge", 0.1277, 0.503, 0.8524], ["O", 0.707, 0.1233, 0.7418], ["O", 0.6435, 0.5224, 0.2961], ["O", 0.4965, 0.7569, 0.6892], ["Ge", 0.5602, 0.1428, 0.362], ["O", 0.5951, 0.0161, 0.6433], ["Ge", 0.3835, 0.0814, 0.4692], ["O", 0.1682, 0.3492, 0.4902], ["Ge", 0.8653, 0.8071, 0.6764], ["O", 0.8558, 0.3645, 0.2381], ["O", 0.4817, 0.963, 0.3591], ["O", 0.2538, 0.9553, 0.5329], ["Ge", 0.2958, 0.8313, 0.5586], ["O", 0.9034, 0.2088, 0.4435], ["O", 0.5033, 0.2033, 0.415], ["O", 0.9234, 0.6432, 0.2519], ["O", 0.2277, 0.6863, 0.8467], ["Ge", 0.5185, 0.7796, 0.7545], ["O", 0.2624, 0.982, 0.2549], ["O", 0.7092, 0.6853, 0.5324], ["Ge", 0.3664, 0.1044, 0.7569], ["O", 0.9725, 0.5084, 0.3318], ["Ge", 0.2142, 0.8502, 0.3933], ["O", 0.9245, 0.2699, 0.6605], ["O", 0.1932, 0.4395, 0.8979], ["O", 0.3005, 0.9875, 0.8047], ["O", 0.1402, 0.3911, 0.5923], ["O", 0.5375, 0.6954, 0.3424], ["O", 0.8748, 0.7702, 0.3368], ["Ge", 0.5653, 0.5136, 0.5339], ["O", 0.2265, 0.6763, 0.7404], ["Ge", 0.8298, 0.3407, 0.6342], ["O", 0.2353, 0.106, 0.4672], ["Ge", 0.6173, 0.868, 0.6469], ["O", 0.5228, 0.4413, 0.4741], ["O", 0.2371, 0.2028, 0.5599], ["Ge", 0.5719, 0.2386, 0.569], ["O", 0.6125, 0.415, 0.5708], ["Ge", 0.5791, 0.8429, 0.53], ["Ge", 0.4293, 0.0035, 0.6489], ["Ti", 0.5306, 0.8511, 0.3222], ["O", 0.3006, 0.8441, 0.622], ["Ge", 0.0082, 0.5547, 0.5523], ["O", 0.9814, 0.9354, 0.5403], ["H", 0.8943, 0.3034, 0.2317], ["H", 0.3456, 0.0, 0.2367], ["H", 0.7074, 0.0163, 0.1883], ["H", 0.3278, 0.7599, 0.2595], ["H", 0.1884, 0.3531, 0.8861], ["H", 0.8106, 0.9386, 0.9125], ["H", 0.1934, 0.1926, 0.8271], ["H", 0.6822, 0.2539, 0.8832]]}, "definitions": "The barrier for holes is the channel's valence edge less the insulator's, and that for electrons is the insulator's conduction edge less the channel's. By our own rule, the glass's valence edge passes over one filled level for every 20 anions, which in oxides usually puts it 0.2 to 0.7 eV under the highest, and with nitrogen can put it further. Its conduction edge passes over up to as many empty levels that are spread over fewer than ten atoms.", "run_times": ["r²SCAN and HSE06 on the channel in our DFT code, 2 runs (3 to 12 atoms): 22 to 28 s each on 16 vCPUs (AMD EPYC, Intel Xeon).", "melt, quench and vibrations of the glass with PET-MAD, 6 runs (114 atoms): 1,868 to 2,656 s each on 4 vCPUs (AMD EPYC).", "r²SCAN relaxation of the glass in our DFT code, 6 runs (114 atoms): 169 to 753 s each on 16 vCPUs (AMD EPYC).", "levels of the glass in our DFT code, once with HSE06 and twice with dielectric-dependent PBE0, 6 runs (114 atoms): 479 to 889 s each on 16 vCPUs (AMD EPYC, Intel Xeon).", "melt and quench of the film with PET-MAD, 16 runs (135 atoms): 2,053 to 2,672 s each on 4 vCPUs (AMD EPYC).", "relaxation of the sheet on the film with PET-MAD and D3, 16 runs (171 atoms): 471 to 652 s each on 4 vCPUs (AMD EPYC).", "r²SCAN+rVV10 relaxation of the stack in our DFT code, 16 runs (171 atoms): 88 to 171 s each on 16 vCPUs (AMD EPYC, Intel Xeon)."]}